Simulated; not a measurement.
{"formula": "Ba4Ir2O9", "space_group": "P-3m1", "property": "electric field gradients and quadrupole couplings", "method": {"name": "r²SCAN", "program": "dft", "known_error": "These runs use the DFT code's usual PAW data, as the ground state did."}, "notes": ["The gradients are for atoms at rest. Vzz is the tensor's principal value of largest size. A coupling is the size of eQVzz/h, for the isotope's tabulated quadrupole moment Q (Stone, IAEA, INDC(NDS)-0833, 2021). A site's number counts its element's sites in the structure's order.", "Spin–orbit coupling is left out, which can move the gradients at and beside Ir. In our tests it moved some heavy elements' by next to nothing, and Bi's in Bi₂Se₃ by over half.", "The gradients are those of the magnetic state, whose order, uneven filling of the orbitals or slight distortion can give a site a gradient or an asymmetry that the structure's symmetry forbids. Where it makes a site's atoms differ, the largest is given. An NQR line leaves out the hyperfine field of that order, which would split it.", "The gradient at Ir depends on how its open d shell is filled, which spin–orbit coupling, left out here, can change. In our tests on four salts of Fe with nearly degenerate d orbitals, the splittings were mostly 1.6 to 3 times too large.", "The remaining notes are on the crystal's structure and ground state.", "Without a U, r²SCAN can turn an insulating oxide or halide with moments into a metal.", "The magnetic orders were compared without spin–orbit coupling, which is strong on Ir, and can change which is lowest.", "r²SCAN can give a metal moments that are too large, or that the real one lacks, and can choose the wrong order."], "caution": "The crystal's structure or ground state is in some doubt; see the notes after the results.", "structure": {"cell": {"a": 5.855, "c": 8.04}, "sites": [["Ba", "1a", 0, 0, 0], ["Ba", "1b", 0, 0, 0.5], ["Ba", "2d", "1/3", "2/3", 0.2744], ["Ir", "2d", "1/3", "2/3", 0.8539], ["O", "3e", 0.5, 0, 0], ["O", "6i", 0.1791, 0.8209, 0.7198]], "relaxed_in": "r²SCAN", "starting_structure": "a calculated one, made by putting other elements into a structure from the Materials Project or the Crystallography Open Database and relaxing it with the learned potential PET-OMat"}, "values": {"sites": {"Ba1": {"Vzz_1e21_V_per_m2": -2.47, "asymmetry": 0.0, "isotope": "137Ba", "quadrupole_coupling_size_MHz": 14.1, "highest_NQR_line_MHz": 7.05}, "Ba2": {"Vzz_1e21_V_per_m2": -22.0, "asymmetry": 0.0, "isotope": "137Ba", "quadrupole_coupling_size_MHz": 126, "highest_NQR_line_MHz": 62.9}, "Ba3": {"Vzz_1e21_V_per_m2": 10.5, "asymmetry": 0.0, "isotope": "137Ba", "quadrupole_coupling_size_MHz": 60.1, "highest_NQR_line_MHz": 30.0}, "Ir": {"Vzz_1e21_V_per_m2": -6.02, "asymmetry": 0.0, "Vzz_axis": "along c", "isotope": "191Ir", "quadrupole_coupling_size_MHz": 119, "highest_NQR_line_MHz": 59.4}, "O1": {"Vzz_1e21_V_per_m2": 10.3, "asymmetry": 0.1, "isotope": "17O", "quadrupole_coupling_size_MHz": 6.35, "highest_NQR_line_MHz": 1.9}, "O2": {"Vzz_1e21_V_per_m2": 9.55, "asymmetry": 0.1, "isotope": "17O", "quadrupole_coupling_size_MHz": 5.91, "highest_NQR_line_MHz": 1.77}}}, "ground_state": {"method": "r²SCAN", "program": "dft", "energy_above_hull_meV_per_atom": 24, "magnetic_order": "ferromagnetic", "kind_of_order_is_decided_in_this_method": false}, "notes_on_the_results": {"notes": ["By Löwdin's projections in the DFT code, Ir's d orbitals hold 6.79 electrons, and dxy + dx²−y² − (dxz + dyz)/2 − dz² is −0.06, with z along the axis of Vzz. These counts move charge from anions to cations, so they compare only between sites with like neighbours, and to about 0.03 electron. A positive imbalance makes Vzz more positive, but uneven p orbitals, which aren't counted, often outweigh it.", "The gradient at Ir is less sure than the known error says.", "At Ba1, Ba2, Ba3, O1 and O2, a coarser mesh of k-points may change the gradient by up to a quarter, or by 0.04 × 10²¹ V/m² where it is small.", "The remaining notes are on the crystal's structure and ground state.", "The magnetic order is undecided, since the lowest states are too close to rank with confidence.", "The Ir ions lie on a symmetry axis and, by a rough count from the net moment, may have their d level partly filled, and no run started from a Jahn–Teller distortion that alternates from ion to ion. So r²SCAN could have missed a gap that needs such a distortion, or an order of the orbitals or charges.", "Spin–orbit coupling takes the ground state's density of states at the Fermi level from 0.17 to 0.21 per eV per atom.", "By the formula's charges, its Ir has four 5d electrons, and in an octahedron spin–orbit coupling usually leaves such an ion with no moment (J = 0). So the real crystal may well have no moments on Ir, and no order of them. In our tests K₂OsBr₆ and Ba₂YIrO₆ kept their moments even with the coupling, though both are really non-magnetic (Warzanowski et al., doi:10.1103/PhysRevB.108.125120, 2023; and Hammerath et al., arXiv:1707.06027, 2017)."]}, "run_times": {"this_property": ["r²SCAN single point with electric field gradients (15 atoms, 972 k-points, spin-polarised): 20 s on 16 vCPUs (Intel Xeon).", "r²SCAN single point with electric field gradients on a coarser k-mesh as a check (15 atoms, 450 k-points, spin-polarised): 1.9 min on 4 vCPUs (Intel Xeon).", "r²SCAN single point (15 atoms, 576 k-points, spin-polarised): 26 s on 16 vCPUs (AMD EPYC).", "Together these used 20 vCPU-minutes."]}}